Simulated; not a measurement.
{"formula": "Pr2PuN4", "space_group": "Pbam", "property": "refractive index and optical absorption", "method": {"name": "r²SCAN by independent particles, moved to HSE06's gap, without excitons, local fields, phonons or spin–orbit coupling", "program": "our DFT code", "known_error": "We have no test on magnets or with 4f electrons held in the core, and in our tests on 54 other crystals with direct gaps over 1.2 eV, it missed the refractive index measured below the gap by 3% on average."}, "notes": ["Spin–orbit coupling, which is left out, splits a partly filled f shell, and may change the gap and this spectrum markedly.", "The onsets share the error of HSE06's gap. We have no test on such magnets, and in our tests on four magnetic dioxides of actinides HSE06 missed the measured gap by 0.3 eV on average.", "The remaining notes are on the crystal's structure and ground state.", "Pr is calculated as trivalent, with its 4f electrons held in the core, so their moment and levels are left out. Its PAW file is pslibrary's, regenerated with an added f projector that was set by agreement with VASP.", "A partly filled 5f shell has several states in r²SCAN, and a calculation can end in one that is up to 0.1 eV per atom above the lowest, with another gap and another ranking of the magnetic orders.", "r²SCAN puts the filled 5f levels of plutonium too high and the empty ones too low, so the real gap may be much wider than r²SCAN's.", "With spin–orbit coupling a gap in r²SCAN is usually too narrow, so it needn't be nearer the real one than the gap without.", "The ground state's values with spin–orbit coupling are our DFT code's without it, plus the changes that VASP finds in r²SCAN, since our DFT code can't add it with our PAW files that hold 4f electrons in the core.", "r²SCAN can choose the wrong magnetic order, or give one to a crystal that really has none."], "caution": "The crystal's structure or ground state is in some doubt; see the notes after the results.", "values": {"refractive_index_at_long_wavelengths": 3.01, "electronic_permittivity": 9.1, "refractive_index_at_589_nm": 3.33, "refractive_index_at_589_nm_by_polarisation": {"along a": 3.17, "along b": 3.24, "along c": 3.58}, "birefringence_at_long_wavelengths": 0.396, "birefringence_at_589_nm": 0.418, "abbe_number": null, "onset_of_direct_absorption_at_1_per_μm_eV": 1.91, "onset_above_band_gap_eV": 0.04, "onset_of_direct_absorption_at_10_per_μm_eV": 1.92, "direct_absorption_at_589_nm_per_μm": 35, "efficiency_of_an_ideal_solar_cell_0.5_μm_thick_by_direct_absorption_percent": 24.1}, "structure": {"cell": {"a": 6.105, "b": 9.852, "c": 3.63}, "sites": [["Pr", "4g", 0.0735, 0.323, 0], ["Pu", "2b", 0, 0, 0.5], ["N", "4g", 0.226, 0.0501, 0], ["N", "4h", 0.129, 0.817, 0.5]], "relaxed_in": "r²SCAN", "starting_structure": "a calculated one from the Alexandria database"}, "ground_state": {"method": "r²SCAN", "program": "our DFT code", "energy_above_hull_meV_per_atom": 0, "magnetic_order_without_4f_moments": "antiferromagnetic"}, "notes_on_the_results": {"notes": ["Every transition is moved up by 1.15 eV, which makes the least direct gap 1.91 eV, as in HSE06. The band gap in HSE06 is 1.88 eV, and without phonons nothing is absorbed between the two.", "The transition across r²SCAN's least direct gap is weak: its Kane energy 2|p|²/m is 0.35 eV, as a mean over polarisations (0.00 along a, 0.00 along b and 1.0 along c). No transition at that point up to 3.0 eV higher has a mean Kane energy of 1 eV. But absorption is strong just above that gap, so the transition across the least direct gap doesn't describe the edge.", "Some polarisation reaches 1 per μm at 1.91 eV, and at 2.27 eV all of them do, a spread of 0.36 eV. By axis, it is first reached at 2.27 eV along a, 2.06 eV along b and 1.91 eV along c.", "Up to 9 eV, the mean ε₂, smoothed by 0.1 eV, has peaks of 9.8 at 2.0 eV, 8.0 at 5.4 eV and 7.1 at 9.0 eV.", "Light of 589 nm lies above the direct gap, so the index there is the real part of a complex one, which we haven't tested and which can change fast with the wavelength. The mean index doesn't rise from 656 nm to 486, where it is 4.23 and 2.85, so it has no Abbe number.", "The mean indices, the absorption, its onsets and the efficiency are from n and k averaged over the three principal polarisations, whose permittivities are the eigenvalues of the complex tensor. The electronic permittivity is the mean of those eigenvalues in the static limit, and so needn't be the mean index squared. At 589 nm the three polarisations have indices of 3.17, 3.24 and 3.58, and coefficients 4πk/λ of 0.47, 2.1 and 103 per μm. Where the polarisations differ much, a real film or powder can be far from their mean, depending on its grains' size and orientation. Strong transitions at lower photon energies push at least one polarisation's ε₁ near or below zero there. Local fields and those transitions' lifetimes would move and weaken that resonance, so the values at this wavelength are only rough.", "Sunlight (AM1.5G) offers 17.6 mA/cm² above the band gap of 1.88 eV, of which a film 500 nm thick on a mirror, with no reflection at its front, absorbs 16.6. With only the radiative loss of a perfect absorber with that gap, a film's efficiency would be 24.1%. That is as uncertain as the absorption near the edge.", "The shift exceeds the gap that it corrects, so the strength of the absorption near the edge is uncertain. Where that absorption is strong, the index is uncertain too, even at long wavelengths. In a magnet one shift for all transitions is crude, and those within an ion's own shell, which colour many such crystals, are missing. With Pu, spin–orbit coupling could lower the edge by anything from almost nothing to about 1.2 eV, and no value from this spectrum is corrected for that. If p, d or f levels of Pu form a band edge, spin–orbit coupling mixes them, which can brighten a weak or forbidden transition, though not one that parity forbids, and can shrink the spread between polarisations. The 4f electrons of Pr are held in the core, so every transition from or to them is missing, and the real crystal can absorb light below these onsets. r²SCAN misplaces the f levels of Pu, so the transitions from or to them are unreliable.", "The remaining notes are on the crystal's structure and ground state.", "The ground state's moments on plutonium are the spins alone, without the orbital moments that spin–orbit coupling brings. The real moments on plutonium, and their order, may be quite different, or they may vanish.", "The ground state's band edges weren't searched for again with spin–orbit coupling, so its gap with that may be too wide."]}, "run_times": {"this_property": ["Our DFT code, HSE06 single point with band energies (28 atoms, 24 k-points, bands at 8 k-points, spin-polarised): 27 min on 16 vCPUs (Intel Xeon).", "Our DFT code, PBEsol+U single point, 2 runs (28 atoms, 6 k-points, spin-polarised): 44 to 57 s each on 4 vCPUs (Intel Xeon).", "Our DFT code, PBEsol+U search for the lowest filling of the orbitals (28 atoms, 6 k-points, spin-polarised, light settings): 9.4 min on 4 vCPUs (Intel Xeon).", "Our DFT code, HSE06 single point (28 atoms, 24 k-points, spin-polarised): 15 min on 16 vCPUs (Intel Xeon).", "Our DFT code, r²SCAN single point with independent-particle optics, 2 runs (28 atoms, 80 k-points, spin-polarised): 2.0 min (1 k-point for the optics, 125 empty bands) and 57 min (178 empty bands, k·p interpolation between the k-points) on 16 vCPUs (Intel Xeon).", "Together these used 28 vCPU-hours."]}}